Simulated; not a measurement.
{"material": "amorphous Al₂Hf₂O₇ on GaN", "family": "amorphous insulators on GaN and silicon carbide", "design": {"channel": "GaN", "host": "Hf", "guest": "Al", "share": 0.5, "nitrogen": 0}, "what": "one periodic stack of amorphous Al₂Hf₂O₇ and GaN(0001), with two interfaces", "formula": "Al20Ga120Hf20H18N120O79", "method": "Quenched from the melt with the learned potential PET-MAD, and partly relaxed in r²SCAN with the channel's inner planes held. The barriers use this stack's line-up, HSE06 edges for the channel, and dielectric-dependent PBE0 edges for the vibrating glass. The channel is two mirrored halves, whose backs are capped with hydrogen and face each other across a gap.", "check_against_measurements": {"summary": "Barriers for holes were compared with 18 photoemission values from three groups, mostly of simple oxides on GaN. A change of insulator within one group's values was 0.63 eV off, against 1.03 eV for predicting no change, but among the metal oxides alone it was hardly better than predicting no change. Barriers for electrons failed the same check (1.6 eV off, no better than no change), and oxynitrides, the interface's own dipole and the other properties are unchecked.", "properties": {"barrier for holes": {"bar": "missed, with an error in a change of 0.63 eV, where 0.5 was allowed and predicting no change gives 1.03", "least_change_taken_as_resolved": "0.65 eV"}}, "failed": {"barrier for electrons": "an error in a change of 1.63 eV, against a bar of 0.50 and 1.60 for predicting no change"}}, "known_limit": "Against 12 measured cases on GaN and SiC, ten of this method's conduction edges were within about 0.8 eV, as often high as low. MgO's was about 3 eV too low, and that of an oxide of Al and Ti 1.5 eV too high. So a change in the barrier for electrons between insulators was no better than predicting none.", "caveats": ["By our own rule, a cell is partly crystallised if its cations' strongest Bragg peak is over half a perfect crystal's. Glassy ones have 0.15 to 0.4 of it, and some lie between.", "The hybrid's gaps of these glasses can miss those of real films by about 2 eV either way. Silica's is 9.9 eV against a measured 8.9 (Afanas'ev and Stesmans, 2000), and MgO's barriers on GaN are 2.3 eV for holes and 0.1 for electrons, against a measured 1.2 and 2.8 (Supardan and colleagues, 2019)."], "against_photoemission": "This very pair wasn't compared. In the check's Al₂O₃ on GaN, the insulator's conduction edge over the channel's valence edge is 0.13 eV above the median of 3 series of measurements (whose values span 0.8 eV), and the barrier for holes is within 0.1 eV of the median of 2 series of measurements (whose values span 0.8 eV). In the check's Al₀.₆₄Ti₀.₃₆O₁.₆₈ on GaN, the insulator's conduction edge over the channel's valence edge is 1.55 eV above one group's measured value, and the barrier for holes is 0.66 eV above one group's measured value. In the check's HfO₂ on GaN, the barrier for holes is 0.31 eV above the median of 2 series of measurements (whose values span 1.3 eV). This design may miss by another amount.", "quench_ps": 13.8, "partly_crystallised": false, "strongest_bragg_peak_of_the_cations": 0.414, "barriers_ev": {"electrons": 2.144, "holes": 1.344}, "r2scan_gap_at_one_k_point_ev": 2.402, "largest_force_left_ev_angstrom": 0.09, "structure_from_learned_potential": {"lattice_angstrom": [[9.567, 5.524, 0.0], [-9.567, 5.524, 0.0], [0.0, 0.0, 44.537]], "sites_fractional": [["Ga", 0.9964, 0.4983, 0.6276], ["Ga", 0.1596, 0.8312, 0.6284], ["Ga", 0.9927, 0.9947, 0.6309], ["Ga", 0.1632, 0.3301, 0.6296], ["Ga", 0.3257, 0.6685, 0.6291], ["Ga", 0.3234, 0.1571, 0.6298], ["Ga", 0.4918, 0.4921, 0.6316], ["Ga", 0.6595, 0.8268, 0.6288], ["Ga", 0.4992, 0.9985, 0.6294], ["Ga", 0.6639, 0.3304, 0.6293], ["Ga", 0.8226, 0.6582, 0.631], ["Ga", 0.835, 0.1687, 0.6287], ["N", 0.1613, 0.666, 0.6139], ["N", 0.3314, 0.9955, 0.6156], ["N", 0.1583, 0.1619, 0.6152], ["N", 0.3292, 0.5002, 0.6169], ["N", 0.4962, 0.8312, 0.615], ["N", 0.4934, 0.3263, 0.6161], ["N", 0.6568, 0.6597, 0.6155], ["N", 0.8272, 0.9971, 0.6161], ["N", 0.6655, 0.165, 0.6153], ["N", 0.8288, 0.4961, 0.615], ["N", 0.9896, 0.8274, 0.6156], ["N", 0.0003, 0.3328, 0.6145], ["Ga", 0.1664, 0.6668, 0.5709], ["Ga", 0.3334, 0.9995, 0.5716], ["Ga", 0.1652, 0.1658, 0.5717], ["Ga", 0.3333, 0.5002, 0.5723], ["Ga", 0.4997, 0.8332, 0.5714], ["Ga", 0.4992, 0.3326, 0.572], ["Ga", 0.6654, 0.6654, 0.5719], ["Ga", 0.833, 0.9997, 0.5719], ["Ga", 0.6666, 0.1666, 0.5715], ["Ga", 0.8328, 0.4999, 0.5714], ["Ga", 0.998, 0.8324, 0.5719], ["Ga", 0.0005, 0.3333, 0.5711], ["N", 0.0, 0.5, 0.5573], ["N", 0.1667, 0.8333, 0.5573], ["N", 0.0, 0.0, 0.5573], ["N", 0.1667, 0.3333, 0.5573], ["N", 0.3333, 0.6667, 0.5573], ["N", 0.3333, 0.1667, 0.5573], ["N", 0.5, 0.5, 0.5573], ["N", 0.6667, 0.8333, 0.5573], ["N", 0.5, 0.0, 0.5573], ["N", 0.6667, 0.3333, 0.5573], ["N", 0.8333, 0.6667, 0.5573], ["N", 0.8333, 0.1667, 0.5573], ["Ga", 0.0, 0.5, 0.5133], ["Ga", 0.1667, 0.8333, 0.5133], ["Ga", 0.0, 0.0, 0.5133], ["Ga", 0.1667, 0.3333, 0.5133], ["Ga", 0.3333, 0.6667, 0.5133], ["Ga", 0.3333, 0.1667, 0.5133], ["Ga", 0.5, 0.5, 0.5133], ["Ga", 0.6667, 0.8333, 0.5133], ["Ga", 0.5, 0.0, 0.5133], ["Ga", 0.6667, 0.3333, 0.5133], ["Ga", 0.8333, 0.6667, 0.5133], ["Ga", 0.8333, 0.1667, 0.5133], ["N", 0.1667, 0.6667, 0.499], ["N", 0.3333, 1.0, 0.499], ["N", 0.1667, 0.1667, 0.499], ["N", 0.3333, 0.5, 0.499], ["N", 0.5, 0.8333, 0.499], ["N", 0.5, 0.3333, 0.499], ["N", 0.6667, 0.6667, 0.499], ["N", 0.8333, 1.0, 0.499], ["N", 0.6667, 0.1667, 0.499], ["N", 0.8333, 0.5, 0.499], ["N", 0.0, 0.8333, 0.499], ["N", 1.0, 0.3333, 0.499], ["Ga", 0.1667, 0.6667, 0.455], ["Ga", 0.3333, 1.0, 0.455], ["Ga", 0.1667, 0.1667, 0.455], ["Ga", 0.3333, 0.5, 0.455], ["Ga", 0.5, 0.8333, 0.455], ["Ga", 0.5, 0.3333, 0.455], ["Ga", 0.6667, 0.6667, 0.455], ["Ga", 0.8333, 1.0, 0.455], ["Ga", 0.6667, 0.1667, 0.455], ["Ga", 0.8333, 0.5, 0.455], ["Ga", 0.0, 0.8333, 0.455], ["Ga", 1.0, 0.3333, 0.455], ["N", 0.0, 0.5, 0.4407], ["N", 0.1667, 0.8333, 0.4407], ["N", 0.0, 0.0, 0.4407], ["N", 0.1667, 0.3333, 0.4407], ["N", 0.3333, 0.6667, 0.4407], ["N", 0.3333, 0.1667, 0.4407], ["N", 0.5, 0.5, 0.4407], ["N", 0.6667, 0.8333, 0.4407], ["N", 0.5, 0.0, 0.4407], ["N", 0.6667, 0.3333, 0.4407], ["N", 0.8333, 0.6667, 0.4407], ["N", 0.8333, 0.1667, 0.4407], ["Ga", 0.0, 0.5, 0.3967], ["Ga", 0.1667, 0.8333, 0.3967], ["Ga", 0.0, 0.0, 0.3967], ["Ga", 0.1667, 0.3333, 0.3967], ["Ga", 0.3333, 0.6667, 0.3967], ["Ga", 0.3333, 0.1667, 0.3967], ["Ga", 0.5, 0.5, 0.3967], ["Ga", 0.6667, 0.8333, 0.3967], ["Ga", 0.5, 0.0, 0.3967], ["Ga", 0.6667, 0.3333, 0.3967], ["Ga", 0.8333, 0.6667, 0.3967], ["Ga", 0.8333, 0.1667, 0.3967], ["N", 0.1667, 0.6667, 0.3823], ["N", 0.3333, 1.0, 0.3823], ["N", 0.1667, 0.1667, 0.3823], ["N", 0.3333, 0.5, 0.3823], ["N", 0.5, 0.8333, 0.3823], ["N", 0.5, 0.3333, 0.3823], ["N", 0.6667, 0.6667, 0.3823], ["N", 0.8333, 1.0, 0.3823], ["N", 0.6667, 0.1667, 0.3823], ["N", 0.8333, 0.5, 0.3823], ["N", 0.0, 0.8333, 0.3823], ["N", 1.0, 0.3333, 0.3823], ["H", 0.3333, 1.0, 0.3594], ["H", 0.1667, 0.1667, 0.3594], ["H", 0.3333, 0.5, 0.3594], ["H", 0.5, 0.8333, 0.3594], ["H", 0.6667, 0.6667, 0.3594], ["H", 0.6667, 0.1667, 0.3594], ["H", 0.8333, 0.5, 0.3594], ["H", 0.0, 0.8333, 0.3594], ["H", 1.0, 0.3333, 0.3594], ["Ga", 0.0046, 0.4994, 0.9967], ["Ga", 0.1661, 0.8276, 0.9982], ["Ga", 0.0031, 0.9981, 0.0005], ["Ga", 0.1615, 0.3251, 0.998], ["Ga", 0.335, 0.6645, 0.9995], ["Ga", 0.3341, 0.1684, 0.001], ["Ga", 0.5038, 0.5013, 0.003], ["Ga", 0.6667, 0.832, 0.0033], ["Ga", 0.5018, 0.9945, 0.0001], ["Ga", 0.6649, 0.3312, 0.0011], ["Ga", 0.8355, 0.6712, 0.9992], ["Ga", 0.8321, 0.1662, 0.0033], ["N", 0.1668, 0.663, 0.0134], ["N", 0.3333, 0.9971, 0.0121], ["N", 0.1669, 0.1667, 0.0152], ["N", 0.3293, 0.4942, 0.0128], ["N", 0.4973, 0.8296, 0.0158], ["N", 0.5007, 0.3323, 0.0161], ["N", 0.6708, 0.6671, 0.0166], ["N", 0.8365, 0.0004, 0.0147], ["N", 0.663, 0.1635, 0.0156], ["N", 0.8373, 0.5008, 0.0116], ["N", 0.0041, 0.8317, 0.0146], ["N", 0.0025, 0.3355, 0.0141], ["Ga", 0.1664, 0.6661, 0.0576], ["Ga", 0.333, 0.9992, 0.0574], ["Ga", 0.1667, 0.1673, 0.0584], ["Ga", 0.332, 0.499, 0.0577], ["Ga", 0.4991, 0.8328, 0.0589], ["Ga", 0.5001, 0.3329, 0.0591], ["Ga", 0.6679, 0.6667, 0.0593], ["Ga", 0.8344, 1.0, 0.0587], ["Ga", 0.6655, 0.166, 0.0589], ["Ga", 0.8347, 0.5007, 0.0571], ["Ga", 0.0007, 0.833, 0.0581], ["Ga", 0.0016, 0.335, 0.058], ["N", 0.0, 0.5, 0.0727], ["N", 0.1667, 0.8333, 0.0727], ["N", 0.0, 0.0, 0.0727], ["N", 0.1667, 0.3333, 0.0727], ["N", 0.3333, 0.6667, 0.0727], ["N", 0.3333, 0.1667, 0.0727], ["N", 0.5, 0.5, 0.0727], ["N", 0.6667, 0.8333, 0.0727], ["N", 0.5, 0.0, 0.0727], ["N", 0.6667, 0.3333, 0.0727], ["N", 0.8333, 0.6667, 0.0727], ["N", 0.8333, 0.1667, 0.0727], ["Ga", 0.0, 0.5, 0.1166], ["Ga", 0.1667, 0.8333, 0.1166], ["Ga", 0.0, 0.0, 0.1166], ["Ga", 0.1667, 0.3333, 0.1166], ["Ga", 0.3333, 0.6667, 0.1166], ["Ga", 0.3333, 0.1667, 0.1166], ["Ga", 0.5, 0.5, 0.1166], ["Ga", 0.6667, 0.8333, 0.1166], ["Ga", 0.5, 0.0, 0.1166], ["Ga", 0.6667, 0.3333, 0.1166], ["Ga", 0.8333, 0.6667, 0.1166], ["Ga", 0.8333, 0.1667, 0.1166], ["N", 0.1667, 0.6667, 0.131], ["N", 0.3333, 1.0, 0.131], ["N", 0.1667, 0.1667, 0.131], ["N", 0.3333, 0.5, 0.131], ["N", 0.5, 0.8333, 0.131], ["N", 0.5, 0.3333, 0.131], ["N", 0.6667, 0.6667, 0.131], ["N", 0.8333, 1.0, 0.131], ["N", 0.6667, 0.1667, 0.131], ["N", 0.8333, 0.5, 0.131], ["N", 0.0, 0.8333, 0.131], ["N", 1.0, 0.3333, 0.131], ["Ga", 0.1667, 0.6667, 0.1749], ["Ga", 0.3333, 1.0, 0.1749], ["Ga", 0.1667, 0.1667, 0.1749], ["Ga", 0.3333, 0.5, 0.1749], ["Ga", 0.5, 0.8333, 0.1749], ["Ga", 0.5, 0.3333, 0.1749], ["Ga", 0.6667, 0.6667, 0.1749], ["Ga", 0.8333, 1.0, 0.1749], ["Ga", 0.6667, 0.1667, 0.1749], ["Ga", 0.8333, 0.5, 0.1749], ["Ga", 0.0, 0.8333, 0.1749], ["Ga", 1.0, 0.3333, 0.1749], ["N", 0.0, 0.5, 0.1893], ["N", 0.1667, 0.8333, 0.1893], ["N", 0.0, 0.0, 0.1893], ["N", 0.1667, 0.3333, 0.1893], ["N", 0.3333, 0.6667, 0.1893], ["N", 0.3333, 0.1667, 0.1893], ["N", 0.5, 0.5, 0.1893], ["N", 0.6667, 0.8333, 0.1893], ["N", 0.5, 0.0, 0.1893], ["N", 0.6667, 0.3333, 0.1893], ["N", 0.8333, 0.6667, 0.1893], ["N", 0.8333, 0.1667, 0.1893], ["Ga", 0.0, 0.5, 0.2333], ["Ga", 0.1667, 0.8333, 0.2333], ["Ga", 0.0, 0.0, 0.2333], ["Ga", 0.1667, 0.3333, 0.2333], ["Ga", 0.3333, 0.6667, 0.2333], ["Ga", 0.3333, 0.1667, 0.2333], ["Ga", 0.5, 0.5, 0.2333], ["Ga", 0.6667, 0.8333, 0.2333], ["Ga", 0.5, 0.0, 0.2333], ["Ga", 0.6667, 0.3333, 0.2333], ["Ga", 0.8333, 0.6667, 0.2333], ["Ga", 0.8333, 0.1667, 0.2333], ["N", 0.1667, 0.6667, 0.2476], ["N", 0.3333, 1.0, 0.2476], ["N", 0.1667, 0.1667, 0.2476], ["N", 0.3333, 0.5, 0.2476], ["N", 0.5, 0.8333, 0.2476], ["N", 0.5, 0.3333, 0.2476], ["N", 0.6667, 0.6667, 0.2476], ["N", 0.8333, 1.0, 0.2476], ["N", 0.6667, 0.1667, 0.2476], ["N", 0.8333, 0.5, 0.2476], ["N", 0.0, 0.8333, 0.2476], ["N", 1.0, 0.3333, 0.2476], ["H", 0.3333, 1.0, 0.2705], ["H", 0.1667, 0.1667, 0.2705], ["H", 0.3333, 0.5, 0.2705], ["H", 0.5, 0.8333, 0.2705], ["H", 0.6667, 0.6667, 0.2705], ["H", 0.6667, 0.1667, 0.2705], ["H", 0.8333, 0.5, 0.2705], ["H", 0.0, 0.8333, 0.2705], ["H", 1.0, 0.3333, 0.2705], ["O", 0.8593, 0.2058, 0.6701], ["O", 0.3852, 0.7928, 0.9088], ["O", 0.9069, 0.666, 0.7741], ["Al", 0.1376, 0.6678, 0.6874], ["O", 0.9166, 0.0371, 0.8714], ["O", 0.8627, 0.9239, 0.8193], ["Hf", 0.6259, 0.4569, 0.6961], ["Al", 0.283, 0.4168, 0.8855], ["O", 0.0563, 0.9308, 0.7653], ["Hf", 0.0703, 0.8944, 0.7041], ["Hf", 0.6907, 0.1715, 0.6953], ["O", 0.8398, 0.7143, 0.9587], ["Al", 0.5092, 0.8117, 0.9391], ["Al", 0.7975, 0.9053, 0.6932], ["O", 0.8273, 0.2, 0.963], ["O", 0.4633, 0.7978, 0.7247], ["O", 0.9789, 0.7301, 0.8417], ["Al", 0.0465, 0.4403, 0.8566], ["Hf", 0.3052, 0.7085, 0.8071], ["Hf", 0.9028, 0.8475, 0.8597], ["O", 0.2612, 0.1121, 0.6687], ["O", 0.451, 0.5213, 0.8707], ["O", 0.4623, 0.2556, 0.7132], ["Al", 0.6093, 0.6386, 0.8874], ["O", 0.39, 0.0079, 0.8693], ["Al", 0.2048, 0.9013, 0.7706], ["O", 0.8615, 0.2475, 0.9091], ["O", 0.0748, 0.1436, 0.7903], ["O", 0.6371, 0.8147, 0.6713], ["O", 0.6665, 0.1979, 0.8551], ["O", 0.1284, 0.809, 0.669], ["Hf", 0.0658, 0.1516, 0.8376], ["O", 0.9438, 0.457, 0.7724], ["Al", 0.2966, 0.6775, 0.74], ["O", 0.0366, 0.2855, 0.7368], ["O", 0.5467, 0.3404, 0.8565], ["O", 0.3134, 0.581, 0.7693], ["O", 0.2558, 0.9368, 0.7243], ["O", 0.1458, 0.7885, 0.9562], ["O", 0.1326, 0.0933, 0.7201], ["O", 0.6923, 0.6956, 0.851], ["O", 0.8529, 0.8164, 0.7182], ["O", 0.3349, 0.2075, 0.9608], ["O", 0.6328, 0.3043, 0.9603], ["Hf", 0.1924, 0.6696, 0.9265], ["Hf", 0.4204, 0.4851, 0.7661], ["Al", 0.4061, 0.0992, 0.7337], ["O", 0.1464, 0.0356, 0.9113], ["O", 0.7561, 0.6007, 0.6689], ["O", 0.7548, 0.5127, 0.7322], ["Hf", 0.5304, 0.4895, 0.8304], ["O", 0.2146, 0.8518, 0.8098], ["Al", 0.9052, 0.294, 0.7567], ["O", 0.2936, 0.3177, 0.7432], ["O", 0.7842, 0.1396, 0.7736], ["O", 0.11, 0.2771, 0.9552], ["O", 0.532, 0.9813, 0.9583], ["O", 0.7282, 0.4755, 0.8168], ["O", 0.7389, 0.0091, 0.7126], ["O", 0.235, 0.7557, 0.765], ["Al", 0.7208, 0.3722, 0.8471], ["Hf", 0.195, 0.8649, 0.8545], ["O", 0.758, 0.8754, 0.7681], ["O", 0.3121, 0.3278, 0.9152], ["Hf", 0.0308, 0.3607, 0.6976], ["O", 0.6602, 0.3121, 0.6714], ["O", 0.1603, 0.4851, 0.8901], ["O", 0.5171, 0.8665, 0.79], ["O", 0.6417, 0.5361, 0.9127], ["Al", 0.1812, 0.1669, 0.9387], ["O", 0.3974, 0.3675, 0.8012], ["Hf", 0.6601, 0.1581, 0.9356], ["O", 0.2187, 0.3102, 0.8542], ["Hf", 0.0266, 0.8542, 0.9302], ["O", 0.0374, 0.4894, 0.953], ["O", 0.1154, 0.5529, 0.8236], ["O", 0.6241, 0.9209, 0.8512], ["Hf", 0.6338, 0.8087, 0.8154], ["O", 0.3232, 0.719, 0.6694], ["O", 0.0229, 0.5092, 0.6683], ["Al", 0.9782, 0.3123, 0.9414], ["O", 0.5599, 0.5639, 0.7309], ["O", 0.344, 0.6836, 0.958], ["O", 0.5891, 0.7373, 0.9142], ["O", 0.1185, 0.7621, 0.8977], ["O", 0.6445, 0.8093, 0.9632], ["Hf", 0.7485, 0.6795, 0.7523], ["O", 0.1738, 0.5633, 0.7141], ["Al", 0.4904, 0.8303, 0.6858], ["Hf", 0.2865, 0.2606, 0.6965], ["O", 0.3212, 0.0948, 0.7683], ["O", 0.8633, 0.7894, 0.9016], ["O", 0.0453, 0.0069, 0.9607], ["O", 0.5415, 0.5192, 0.9628], ["O", 0.6215, 0.622, 0.7899], ["Al", 0.9248, 0.5598, 0.7437], ["O", 0.8443, 0.3308, 0.7205], ["O", 0.9563, 0.2594, 0.8456], ["O", 0.3291, 0.7776, 0.8502], ["O", 0.0285, 0.6878, 0.7169], ["O", 0.1612, 0.3212, 0.6723], ["Hf", 0.5001, 0.3572, 0.9341], ["O", 0.8981, 0.4634, 0.8548], ["O", 0.534, 0.0, 0.6712], ["O", 0.1145, 0.9975, 0.8482], ["O", 0.5438, 0.2228, 0.9102], ["O", 0.9509, 0.9547, 0.6714], ["O", 0.4462, 0.6395, 0.8213], ["Al", 0.4697, 0.8913, 0.8754], ["Hf", 0.638, 0.9729, 0.7537], ["Al", 0.9348, 0.9686, 0.783], ["O", 0.4535, 0.4331, 0.6721], ["Al", 0.5105, 0.1798, 0.8727], ["O", 0.6169, 0.0175, 0.9015], ["Hf", 0.9403, 0.5781, 0.8118], ["Al", 0.1871, 0.1434, 0.7594], ["O", 0.5611, 0.0893, 0.7335], ["Hf", 0.7857, 0.1133, 0.8721], ["Al", 0.6738, 0.6785, 0.9434]]}, "structure_after_r2scan": {"lattice_angstrom": [[9.567, 5.524, 0.0], [-9.567, 5.524, 0.0], [0.0, 0.0, 44.537]], "sites_fractional": [["Ga", 0.9991, 0.5016, 0.6278], ["Ga", 0.1625, 0.834, 0.6282], ["Ga", 0.9951, 0.9972, 0.6307], ["Ga", 0.1657, 0.3326, 0.6298], ["Ga", 0.3287, 0.6716, 0.6293], ["Ga", 0.3255, 0.1596, 0.6303], ["Ga", 0.4945, 0.4953, 0.6317], ["Ga", 0.6625, 0.8294, 0.6291], ["Ga", 0.5019, 0.001, 0.6295], ["Ga", 0.6657, 0.333, 0.6295], ["Ga", 0.8259, 0.6614, 0.631], ["Ga", 0.8374, 0.1716, 0.6288], ["N", 0.1642, 0.6688, 0.6139], ["N", 0.334, 0.9987, 0.6157], ["N", 0.1609, 0.1644, 0.6154], ["N", 0.3316, 0.5028, 0.617], ["N", 0.4991, 0.8338, 0.615], ["N", 0.4952, 0.3289, 0.6163], ["N", 0.6594, 0.6621, 0.6157], ["N", 0.8294, 0.9996, 0.6161], ["N", 0.6678, 0.1678, 0.6153], ["N", 0.8309, 0.4985, 0.6151], ["N", 0.9924, 0.8302, 0.6155], ["N", 0.003, 0.336, 0.6146], ["Ga", 0.1667, 0.6671, 0.571], ["Ga", 0.3338, 0.0001, 0.5717], ["Ga", 0.1655, 0.1662, 0.5718], ["Ga", 0.3335, 0.5006, 0.5724], ["Ga", 0.5001, 0.8335, 0.5715], ["Ga", 0.4992, 0.3327, 0.5722], ["Ga", 0.6655, 0.6656, 0.572], ["Ga", 0.833, 0.9999, 0.572], ["Ga", 0.6669, 0.167, 0.5716], ["Ga", 0.833, 0.5001, 0.5716], ["Ga", 0.9982, 0.8326, 0.5719], ["Ga", 0.0009, 0.3338, 0.5712], ["N", 0.0, 0.5, 0.5573], ["N", 0.1667, 0.8333, 0.5573], ["N", 0.0, 0.0, 0.5573], ["N", 0.1667, 0.3333, 0.5573], ["N", 0.3333, 0.6667, 0.5573], ["N", 0.3333, 0.1667, 0.5573], ["N", 0.5, 0.5, 0.5573], ["N", 0.6667, 0.8333, 0.5573], ["N", 0.5, 0.0, 0.5573], ["N", 0.6667, 0.3333, 0.5573], ["N", 0.8333, 0.6667, 0.5573], ["N", 0.8333, 0.1667, 0.5573], ["Ga", 0.0, 0.5, 0.5133], ["Ga", 0.1667, 0.8333, 0.5133], ["Ga", 0.0, 0.0, 0.5133], ["Ga", 0.1667, 0.3333, 0.5133], ["Ga", 0.3333, 0.6667, 0.5133], ["Ga", 0.3333, 0.1667, 0.5133], ["Ga", 0.5, 0.5, 0.5133], ["Ga", 0.6667, 0.8333, 0.5133], ["Ga", 0.5, 0.0, 0.5133], ["Ga", 0.6667, 0.3333, 0.5133], ["Ga", 0.8333, 0.6667, 0.5133], ["Ga", 0.8333, 0.1667, 0.5133], ["N", 0.1667, 0.6667, 0.499], ["N", 0.3333, 1.0, 0.499], ["N", 0.1667, 0.1667, 0.499], ["N", 0.3333, 0.5, 0.499], ["N", 0.5, 0.8333, 0.499], ["N", 0.5, 0.3333, 0.499], ["N", 0.6667, 0.6667, 0.499], ["N", 0.8333, 1.0, 0.499], ["N", 0.6667, 0.1667, 0.499], ["N", 0.8333, 0.5, 0.499], ["N", 0.0, 0.8333, 0.499], ["N", 1.0, 0.3333, 0.499], ["Ga", 0.1667, 0.6667, 0.455], ["Ga", 0.3333, 1.0, 0.455], ["Ga", 0.1667, 0.1667, 0.455], ["Ga", 0.3333, 0.5, 0.455], ["Ga", 0.5, 0.8333, 0.455], ["Ga", 0.5, 0.3333, 0.455], ["Ga", 0.6667, 0.6667, 0.455], ["Ga", 0.8333, 1.0, 0.455], ["Ga", 0.6667, 0.1667, 0.455], ["Ga", 0.8333, 0.5, 0.455], ["Ga", 0.0, 0.8333, 0.455], ["Ga", 1.0, 0.3333, 0.455], ["N", 0.0, 0.5, 0.4407], ["N", 0.1667, 0.8333, 0.4407], ["N", 0.0, 0.0, 0.4407], ["N", 0.1667, 0.3333, 0.4407], ["N", 0.3333, 0.6667, 0.4407], ["N", 0.3333, 0.1667, 0.4407], ["N", 0.5, 0.5, 0.4407], ["N", 0.6667, 0.8333, 0.4407], ["N", 0.5, 0.0, 0.4407], ["N", 0.6667, 0.3333, 0.4407], ["N", 0.8333, 0.6667, 0.4407], ["N", 0.8333, 0.1667, 0.4407], ["Ga", 0.0, 0.5, 0.3967], ["Ga", 0.1667, 0.8333, 0.3967], ["Ga", 0.0, 0.0, 0.3967], ["Ga", 0.1667, 0.3333, 0.3967], ["Ga", 0.3333, 0.6667, 0.3967], ["Ga", 0.3333, 0.1667, 0.3967], ["Ga", 0.5, 0.5, 0.3967], ["Ga", 0.6667, 0.8333, 0.3967], ["Ga", 0.5, 0.0, 0.3967], ["Ga", 0.6667, 0.3333, 0.3967], ["Ga", 0.8333, 0.6667, 0.3967], ["Ga", 0.8333, 0.1667, 0.3967], ["N", 0.1667, 0.6667, 0.3823], ["N", 0.3333, 1.0, 0.3823], ["N", 0.1667, 0.1667, 0.3823], ["N", 0.3333, 0.5, 0.3823], ["N", 0.5, 0.8333, 0.3823], ["N", 0.5, 0.3333, 0.3823], ["N", 0.6667, 0.6667, 0.3823], ["N", 0.8333, 1.0, 0.3823], ["N", 0.6667, 0.1667, 0.3823], ["N", 0.8333, 0.5, 0.3823], ["N", 0.0, 0.8333, 0.3823], ["N", 1.0, 0.3333, 0.3823], ["H", 0.3333, 1.0, 0.3594], ["H", 0.1667, 0.1667, 0.3594], ["H", 0.3333, 0.5, 0.3594], ["H", 0.5, 0.8333, 0.3594], ["H", 0.6667, 0.6667, 0.3594], ["H", 0.6667, 0.1667, 0.3594], ["H", 0.8333, 0.5, 0.3594], ["H", 0.0, 0.8333, 0.3594], ["H", 1.0, 0.3333, 0.3594], ["Ga", 0.0078, 0.5023, 0.9968], ["Ga", 0.1681, 0.8301, 0.9981], ["Ga", 0.0057, 0.0006, 0.0004], ["Ga", 0.1639, 0.3275, 0.9981], ["Ga", 0.3373, 0.6677, 0.9993], ["Ga", 0.3368, 0.1715, 0.0007], ["Ga", 0.5057, 0.5037, 0.003], ["Ga", 0.6686, 0.8342, 0.0036], ["Ga", 0.5049, 0.9979, 0.9998], ["Ga", 0.6671, 0.3341, 0.0012], ["Ga", 0.8379, 0.6741, 0.9992], ["Ga", 0.8346, 0.1694, 0.0032], ["N", 0.1695, 0.666, 0.0135], ["N", 0.3359, 1.0, 0.0119], ["N", 0.1694, 0.1692, 0.0152], ["N", 0.3314, 0.4971, 0.0128], ["N", 0.4994, 0.8326, 0.0159], ["N", 0.5029, 0.3352, 0.0161], ["N", 0.6729, 0.6693, 0.0167], ["N", 0.839, 0.0032, 0.0146], ["N", 0.6656, 0.1663, 0.0157], ["N", 0.84, 0.5036, 0.0117], ["N", 0.0065, 0.8344, 0.0147], ["N", 0.0053, 0.338, 0.0143], ["Ga", 0.1666, 0.6664, 0.0575], ["Ga", 0.3333, 0.9995, 0.0572], ["Ga", 0.1669, 0.1676, 0.0584], ["Ga", 0.3321, 0.4992, 0.0576], ["Ga", 0.4991, 0.8331, 0.0589], ["Ga", 0.5002, 0.3332, 0.059], ["Ga", 0.6681, 0.6669, 0.0593], ["Ga", 0.8348, 0.0005, 0.0586], ["Ga", 0.6656, 0.1662, 0.0589], ["Ga", 0.8351, 0.5012, 0.0571], ["Ga", 0.001, 0.8333, 0.058], ["Ga", 0.0019, 0.3353, 0.058], ["N", 0.0, 0.5, 0.0727], ["N", 0.1667, 0.8333, 0.0727], ["N", 0.0, 0.0, 0.0727], ["N", 0.1667, 0.3333, 0.0727], ["N", 0.3333, 0.6667, 0.0727], ["N", 0.3333, 0.1667, 0.0727], ["N", 0.5, 0.5, 0.0727], ["N", 0.6667, 0.8333, 0.0727], ["N", 0.5, 0.0, 0.0727], ["N", 0.6667, 0.3333, 0.0727], ["N", 0.8333, 0.6667, 0.0727], ["N", 0.8333, 0.1667, 0.0727], ["Ga", 0.0, 0.5, 0.1166], ["Ga", 0.1667, 0.8333, 0.1166], ["Ga", 0.0, 0.0, 0.1166], ["Ga", 0.1667, 0.3333, 0.1166], ["Ga", 0.3333, 0.6667, 0.1166], ["Ga", 0.3333, 0.1667, 0.1166], ["Ga", 0.5, 0.5, 0.1166], ["Ga", 0.6667, 0.8333, 0.1166], ["Ga", 0.5, 0.0, 0.1166], ["Ga", 0.6667, 0.3333, 0.1166], ["Ga", 0.8333, 0.6667, 0.1166], ["Ga", 0.8333, 0.1667, 0.1166], ["N", 0.1667, 0.6667, 0.131], ["N", 0.3333, 1.0, 0.131], ["N", 0.1667, 0.1667, 0.131], ["N", 0.3333, 0.5, 0.131], ["N", 0.5, 0.8333, 0.131], ["N", 0.5, 0.3333, 0.131], ["N", 0.6667, 0.6667, 0.131], ["N", 0.8333, 1.0, 0.131], ["N", 0.6667, 0.1667, 0.131], ["N", 0.8333, 0.5, 0.131], ["N", 0.0, 0.8333, 0.131], ["N", 1.0, 0.3333, 0.131], ["Ga", 0.1667, 0.6667, 0.1749], ["Ga", 0.3333, 1.0, 0.1749], ["Ga", 0.1667, 0.1667, 0.1749], ["Ga", 0.3333, 0.5, 0.1749], ["Ga", 0.5, 0.8333, 0.1749], ["Ga", 0.5, 0.3333, 0.1749], ["Ga", 0.6667, 0.6667, 0.1749], ["Ga", 0.8333, 1.0, 0.1749], ["Ga", 0.6667, 0.1667, 0.1749], ["Ga", 0.8333, 0.5, 0.1749], ["Ga", 0.0, 0.8333, 0.1749], ["Ga", 1.0, 0.3333, 0.1749], ["N", 0.0, 0.5, 0.1893], ["N", 0.1667, 0.8333, 0.1893], ["N", 0.0, 0.0, 0.1893], ["N", 0.1667, 0.3333, 0.1893], ["N", 0.3333, 0.6667, 0.1893], ["N", 0.3333, 0.1667, 0.1893], ["N", 0.5, 0.5, 0.1893], ["N", 0.6667, 0.8333, 0.1893], ["N", 0.5, 0.0, 0.1893], ["N", 0.6667, 0.3333, 0.1893], ["N", 0.8333, 0.6667, 0.1893], ["N", 0.8333, 0.1667, 0.1893], ["Ga", 0.0, 0.5, 0.2333], ["Ga", 0.1667, 0.8333, 0.2333], ["Ga", 0.0, 0.0, 0.2333], ["Ga", 0.1667, 0.3333, 0.2333], ["Ga", 0.3333, 0.6667, 0.2333], ["Ga", 0.3333, 0.1667, 0.2333], ["Ga", 0.5, 0.5, 0.2333], ["Ga", 0.6667, 0.8333, 0.2333], ["Ga", 0.5, 0.0, 0.2333], ["Ga", 0.6667, 0.3333, 0.2333], ["Ga", 0.8333, 0.6667, 0.2333], ["Ga", 0.8333, 0.1667, 0.2333], ["N", 0.1667, 0.6667, 0.2476], ["N", 0.3333, 1.0, 0.2476], ["N", 0.1667, 0.1667, 0.2476], ["N", 0.3333, 0.5, 0.2476], ["N", 0.5, 0.8333, 0.2476], ["N", 0.5, 0.3333, 0.2476], ["N", 0.6667, 0.6667, 0.2476], ["N", 0.8333, 1.0, 0.2476], ["N", 0.6667, 0.1667, 0.2476], ["N", 0.8333, 0.5, 0.2476], ["N", 0.0, 0.8333, 0.2476], ["N", 1.0, 0.3333, 0.2476], ["H", 0.3333, 1.0, 0.2705], ["H", 0.1667, 0.1667, 0.2705], ["H", 0.3333, 0.5, 0.2705], ["H", 0.5, 0.8333, 0.2705], ["H", 0.6667, 0.6667, 0.2705], ["H", 0.6667, 0.1667, 0.2705], ["H", 0.8333, 0.5, 0.2705], ["H", 0.0, 0.8333, 0.2705], ["H", 1.0, 0.3333, 0.2705], ["O", 0.8656, 0.2124, 0.6698], ["O", 0.394, 0.8056, 0.9092], ["O", 0.9189, 0.682, 0.7744], ["Al", 0.1461, 0.6775, 0.6875], ["O", 0.928, 0.0511, 0.8711], ["O", 0.8743, 0.9377, 0.8192], ["Hf", 0.6377, 0.4692, 0.6965], ["Al", 0.2953, 0.4304, 0.8855], ["O", 0.0707, 0.9467, 0.7663], ["Hf", 0.0834, 0.9084, 0.7038], ["Hf", 0.6975, 0.1791, 0.6952], ["O", 0.8438, 0.7209, 0.959], ["Al", 0.5151, 0.8192, 0.9394], ["Al", 0.806, 0.9137, 0.6933], ["O", 0.8333, 0.2084, 0.9633], ["O", 0.4694, 0.809, 0.725], ["O", 0.9948, 0.7479, 0.8409], ["Al", 0.059, 0.4549, 0.8563], ["Hf", 0.3195, 0.7255, 0.8075], ["Hf", 0.9153, 0.8621, 0.8593], ["O", 0.2704, 0.1212, 0.6697], ["O", 0.4644, 0.5348, 0.8714], ["O", 0.4734, 0.2691, 0.7135], ["Al", 0.6248, 0.6532, 0.8876], ["O", 0.4031, 0.0229, 0.8694], ["Al", 0.2184, 0.9162, 0.7709], ["O", 0.8704, 0.2572, 0.9094], ["O", 0.0854, 0.1584, 0.7902], ["O", 0.6441, 0.8217, 0.6716], ["O", 0.6804, 0.2146, 0.8547], ["O", 0.1389, 0.8193, 0.6689], ["Hf", 0.0783, 0.1673, 0.8375], ["O", 0.9552, 0.4711, 0.772], ["Al", 0.3032, 0.6881, 0.7405], ["O", 0.0461, 0.2986, 0.7366], ["O", 0.5597, 0.3557, 0.8564], ["O", 0.3272, 0.596, 0.7697], ["O", 0.2678, 0.9504, 0.7248], ["O", 0.1491, 0.7933, 0.9563], ["O", 0.143, 0.1055, 0.7204], ["O", 0.7046, 0.7105, 0.851], ["O", 0.8654, 0.8301, 0.7187], ["O", 0.3405, 0.215, 0.9607], ["O", 0.6352, 0.3095, 0.9606], ["Hf", 0.2002, 0.6779, 0.9259], ["Hf", 0.4318, 0.498, 0.766], ["Al", 0.418, 0.1132, 0.7339], ["O", 0.1527, 0.0416, 0.9115], ["O", 0.7686, 0.6137, 0.6696], ["O", 0.7677, 0.5261, 0.7324], ["Hf", 0.5422, 0.5049, 0.8305], ["O", 0.2378, 0.8752, 0.8101], ["Al", 0.9146, 0.3074, 0.7564], ["O", 0.3041, 0.3302, 0.7432], ["O", 0.7935, 0.1533, 0.7733], ["O", 0.115, 0.2822, 0.9554], ["O", 0.5402, 0.9894, 0.9583], ["O", 0.7422, 0.4932, 0.817], ["O", 0.7467, 0.0169, 0.7125], ["O", 0.2392, 0.7641, 0.7656], ["Al", 0.7337, 0.3885, 0.847], ["Hf", 0.2085, 0.8808, 0.8546], ["O", 0.77, 0.8894, 0.7682], ["O", 0.3179, 0.3347, 0.9149], ["Hf", 0.0373, 0.3697, 0.6974], ["O", 0.6675, 0.3207, 0.6715], ["O", 0.171, 0.4984, 0.8903], ["O", 0.5288, 0.8814, 0.7902], ["O", 0.6501, 0.5469, 0.9134], ["Al", 0.1869, 0.1732, 0.9386], ["O", 0.4097, 0.3826, 0.8013], ["Hf", 0.6675, 0.1677, 0.9354], ["O", 0.2298, 0.3285, 0.8537], ["Hf", 0.0316, 0.8602, 0.9299], ["O", 0.0447, 0.4959, 0.9536], ["O", 0.1284, 0.5678, 0.8236], ["O", 0.6351, 0.9353, 0.8512], ["Hf", 0.6462, 0.8239, 0.8154], ["O", 0.3301, 0.7257, 0.6694], ["O", 0.0302, 0.5189, 0.6684], ["Al", 0.9845, 0.3197, 0.9416], ["O", 0.5721, 0.5761, 0.7309], ["O", 0.3492, 0.6908, 0.958], ["O", 0.5976, 0.7483, 0.9143], ["O", 0.1264, 0.7719, 0.8976], ["O", 0.647, 0.8129, 0.9637], ["Hf", 0.759, 0.6927, 0.7526], ["O", 0.1812, 0.5732, 0.7145], ["Al", 0.4972, 0.8375, 0.6861], ["Hf", 0.2966, 0.2729, 0.6969], ["O", 0.3348, 0.1103, 0.7684], ["O", 0.8699, 0.7991, 0.901], ["O", 0.0505, 0.0124, 0.9607], ["O", 0.5446, 0.5243, 0.9629], ["O", 0.6316, 0.6364, 0.7899], ["Al", 0.9387, 0.5783, 0.7443], ["O", 0.8501, 0.3367, 0.7202], ["O", 0.9672, 0.2738, 0.8457], ["O", 0.3396, 0.7905, 0.8509], ["O", 0.0411, 0.7029, 0.717], ["O", 0.1684, 0.329, 0.6725], ["Hf", 0.506, 0.365, 0.9337], ["O", 0.911, 0.4788, 0.8548], ["O", 0.5415, 0.0063, 0.671], ["O", 0.1279, 0.0143, 0.8486], ["O", 0.5561, 0.2369, 0.9096], ["O", 0.9592, 0.9645, 0.6713], ["O", 0.4591, 0.6564, 0.8223], ["Al", 0.4805, 0.9045, 0.8756], ["Hf", 0.649, 0.9857, 0.7538], ["Al", 0.9468, 0.9823, 0.7831], ["O", 0.4636, 0.4453, 0.6726], ["Al", 0.524, 0.1946, 0.8721], ["O", 0.6261, 0.0309, 0.9011], ["Hf", 0.9533, 0.5926, 0.8117], ["Al", 0.1982, 0.1553, 0.7596], ["O", 0.5711, 0.1009, 0.7335], ["Hf", 0.7966, 0.127, 0.8718], ["Al", 0.6772, 0.6839, 0.9438]]}, "definitions": "The barrier for holes is the channel's valence edge less the insulator's, and that for electrons is the insulator's conduction edge less the channel's. By our own rule, the glass's valence edge passes over one filled level for every 20 anions, which in oxides usually puts it 0.2 to 0.7 eV under the highest, and with nitrogen can put it further. Its conduction edge passes over up to as many empty levels that are spread over fewer than ten atoms.", "run_times": ["r²SCAN and HSE06 on the channel's crystal (4 atoms): 11 s on 16 vCPUs (Intel Xeon).", "melt, quench and vibrations of the glass with PET-MAD, 6 runs (110 atoms): 1,183 to 3,055 s each on 4 vCPUs (AMD EPYC, Intel Xeon).", "r²SCAN relaxation of the glass in the DFT code, 6 runs (110 atoms): 103 to 421 s each on 16 vCPUs (AMD EPYC, Intel Xeon).", "levels of the glass in the DFT code, once with HSE06 and twice with dielectric-dependent PBE0, 6 runs (110 atoms): 289 to 497 s each on 16 vCPUs (AMD EPYC).", "melt and quench of the insulator on the channel with PET-MAD, 10 runs (287 atoms): 749 to 2,307 s each on 16 vCPUs (AMD EPYC, Intel Xeon).", "r²SCAN relaxation of the stack in the DFT code, 10 runs (377 atoms): 410 to 819 s each on 16 vCPUs (AMD EPYC, Intel Xeon)."]}